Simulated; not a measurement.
{"formula": "Sr2CrO4", "space_group": "P2_1/c", "property": "magnetic ordering temperature, exchange couplings and magnons", "method": {"name": "r²SCAN+U (U = 1 eV on Cr) fit to collinear orders' energies, with a classical Monte Carlo", "program": "The DFT code and UppASD 6.0.2", "known_error": "On oxides and fluorides with a U it was mostly too low, and came within a quarter of the measured ordering temperature for 7 of 9 in our first test but only 1 of 11 in a second, where it gave 0.1 to 2 times the measured one, and it was far too high for a ferromagnetic iodide."}, "notes": ["These values belong to the calculated collinear order, which may well not be the real one, and another order would have others.", "The couplings are from the energies of collinear orders, with the relaxed crystal held. 21 runs were made, in cells of up to 56 atoms. The k-meshes have 12 to 24 points.", "The model leaves out anisotropy, which can hold a collinear order against a small gain.", "The Curie–Weiss temperature is much rougher than an ordering temperature, and can have the wrong sign where couplings compete.", "A coupling's neighbours are the number of such pairs that an atom of its first site has, on average.", "With the same couplings, quantum spins S would have mean-field and Curie–Weiss temperatures (S + 1)/S times as large as these classical ones.", "With a U the couplings and magnons may still be too strong. Classical spins order too low, which can hide that in the temperature.", "The remaining notes are on the crystal's structure and ground state.", "In our tests on oxides, the gap in r²SCAN with a U missed measured ones by 0.5 eV on average, and was about as often too wide as too narrow.", "r²SCAN+U can choose the wrong magnetic order, or give one to a crystal that really has none."], "caution": "Some of these results are doubtful; see the notes after them.", "structure": {"cell": {"a": 5.847, "b": 7.237, "c": 11.017, "beta": 116.19}, "sites": [["Sr", "4e", 0.0166, 0.0035, 0.3004], ["Sr", "4e", 0.2937, 0.6498, 0.5669], ["Cr", "4e", 0.3524, 0.2144, 0.5837], ["O", "4e", 0.1445, 0.167, 0.1373], ["O", "4e", 0.2666, 0.1688, 0.9257], ["O", "4e", 0.2706, 0.5175, 0.0609], ["O", "4e", 0.3221, 0.7499, 0.3076]], "relaxed_in": "r²SCAN+U (U = 1 eV on Cr)", "starting_structure": "a guess, made by putting other elements into a known structure and scaling its cell"}, "values": {"neel_temperature_K": null, "mean_field_temperature_K": null, "curie_weiss_temperature_K": -1.6, "model_keeps_the_order": false, "magnon_bandwidth_meV": null, "mean_spins_with_what_they_induce_μB": {"Cr": 2.0}, "chief_couplings": [{"pair": "Cr–Cr", "distance_Å": 4.34, "neighbours": 1, "spins": "opposed", "J_meV": -0.07}, {"pair": "Cr–Cr", "distance_Å": 4.83, "neighbours": 1, "spins": "opposed", "J_meV": -0.1}, {"pair": "Cr–Cr", "distance_Å": 4.89, "neighbours": 2, "spins": "opposed", "J_meV": -0.11}, {"pair": "Cr–Cr", "distance_Å": 5.13, "neighbours": 1, "spins": "opposed", "J_meV": 0.08}, {"pair": "Cr–Cr", "distance_Å": 5.54, "neighbours": 1, "spins": "opposed", "J_meV": -0.67}, {"pair": "Cr–Cr", "distance_Å": 5.54, "neighbours": 2, "spins": "parallel", "J_meV": -0.02}, {"pair": "Cr–Cr", "distance_Å": 5.85, "neighbours": 2, "spins": "parallel", "J_meV": 0.06}, {"pair": "Cr–Cr", "distance_Å": 6.03, "neighbours": 2, "spins": "parallel", "J_meV": 0.21}, {"pair": "Cr–Cr", "distance_Å": 7.24, "neighbours": 2, "spins": "parallel", "J_meV": -0.04}, {"pair": "Cr–Cr", "distance_Å": 7.54, "neighbours": 2, "spins": "opposed", "J_meV": 0.07}, {"pair": "Cr–Cr", "distance_Å": 7.58, "neighbours": 2, "spins": "opposed", "J_meV": 0.01}, {"pair": "Cr–Cr", "distance_Å": 8.69, "neighbours": 2, "spins": "parallel", "J_meV": 0.0}]}, "ground_state": {"method": "r²SCAN+U", "program": "dft", "energy_above_hull_meV_per_atom": 5, "magnetic_order": "antiferromagnetic"}, "notes_on_the_results": {"notes": ["They are fitted to E = −Σ J e·e over pairs of unit vectors, so a positive J favours parallel spins. There are 12 couplings, out to 8.7 Å, which take in those of longer bonds. The fit has no separate term for one bond within that reach, at 7.71 Å, so its coupling is either missing or taken in by others. The fit misses the energies by 0.00 meV per spin, where those energies span 1.2 meV per spin. One of the orders lies 0.07 meV per spin below the calculated order.", "All of one atom's couplings add up to: Cr +1.25 meV. In such a sum each counts as positive where it favours this order. In the model, parallel spins lie 0.84 meV per spin above this order, with the structure held.", "Cooled in UppASD, the model ends in another collinear order, 0.07 meV per spin below this order. That gain is 10.4% of the cooled state's energy. In that state the Cr–Cr pairs at 5.85 Å that are parallel in this order have a mean cosine of −1.00, and the Cr–Cr pairs at 7.54 Å that are opposed in this order have a mean cosine of +1.00.", "In a classical Monte Carlo (UppASD) the cooled state orders at 2.8 K, against 5.4 K in mean field. Since that state isn't the collinear order that was calculated, neither of its temperatures is given as a value.", "The remaining notes are on the crystal's structure and ground state.", "The crystal's relaxation moved far from the starting structure.", "The crystal lies 5 meV per atom above another structure of this formula, a measured one (COD 1539958) in space group Pna2_1."]}, "run_times": {"this_property": ["r²SCAN+U single point, 21 runs (spin-polarised): from 8 s (28 atoms, 24 k-points) to 42 s (56 atoms, 18 k-points) on 16 vCPUs, summing to 6.9 min.", "UppASD, classical Heisenberg Monte Carlo temperature scan with the model's ground state (4 spins and 40 couplings per cell, supercells of some thousands of spins): 16 s on 16 vCPUs (Intel Xeon).", "Together these used 1.9 vCPU-hours."]}}